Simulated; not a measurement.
{"formula": "La5C2I9", "space_group": "P-1", "property": "band gap", "method": {"name": "HSE06, without phonons or spin–orbit coupling, but for the values that name the coupling", "program": "dft", "known_error": "In our tests on 150 semiconductors to which it gave 1 to 4 eV, HSE06 missed the measured gap by 0.3 eV on average, and was up to about 1 eV too narrow in ionic ones."}, "notes": ["The change that spin–orbit coupling makes to the gap is from HSE06 made self-consistent with it.", "Coordinates of k are in the reciprocal axes of the conventional cell."], "values": {"band_gap_eV": 2.0, "gap_type": "direct", "valence_top_at": "zone-boundary point k = (0.5, 0.5, 0)", "conduction_bottom_at": "zone-boundary point k = (0.5, 0.5, 0)", "least_direct_gap_eV": 2.0, "band_gap_with_spin_orbit_eV": 1.99, "least_direct_gap_with_spin_orbit_eV": 1.99}, "structure": {"cell": {"a": 8.065, "b": 10.125, "c": 14.414, "alpha": 79.14, "beta": 80.71, "gamma": 85.02}, "sites": [["La", "2i", 0.0498, 0.4663, 0.3259], ["La", "2i", 0.1593, 0.0335, 0.8029], ["La", "2i", 0.1798, 0.6444, 0.8613], ["La", "2i", 0.2228, 0.1359, 0.2365], ["La", "2i", 0.2391, 0.8403, 0.5794], ["C", "2i", 0.0424, 0.7235, 0.717], ["C", "2i", 0.0938, 0.8461, 0.742], ["I", "2i", 0.0936, 0.1519, 0.0243], ["I", "2i", 0.1166, 0.1611, 0.5035], ["I", "2i", 0.1971, 0.8131, 0.2256], ["I", "2i", 0.2038, 0.4923, 0.0884], ["I", "2i", 0.2543, 0.557, 0.4969], ["I", "2i", 0.2574, 0.3599, 0.7723], ["I", "2i", 0.4258, 0.8502, 0.9271], ["I", "2i", 0.4607, 0.3452, 0.3016], ["I", "2i", 0.4955, 0.0562, 0.6345]], "relaxed_in": "r²SCAN+rVV10", "starting_structure": "a calculated one from the Materials Project"}, "ground_state": {"method": "r²SCAN+rVV10", "program": "dft", "energy_above_hull_meV_per_atom": 0, "band_gap_eV": 1.55, "band_gap_with_spin_orbit_eV": 1.54, "magnetic_order": "none"}, "notes_on_the_results": {"notes": ["The valence bands are as high at the zone-boundary point k = (0, 0.5, 0), to within 0.01 eV."]}, "run_times": {"this_property": ["HSE06 single point with band energies, 2 runs (32 atoms, 4 k-points): 40 s (bands at 2 k-points) and 2.1 min (bands at 6 k-points) on 32 vCPUs.", "HSE06+SOC single point with band energies (32 atoms, 4 k-points, bands at 2 k-points): 6.3 min on 32 vCPUs (Intel Xeon).", "Together these used 4.8 vCPU-hours."]}}